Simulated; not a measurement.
{"formula": "UGeS", "space_group": "P4/nmm", "property": "surface energy and work function", "of": {"face": "(0 0 1)", "termination": "S, with U at 0.71 Å beneath it as cut"}, "method": {"name": "r²SCAN on a slab", "program": "dft", "known_error": "In our r²SCAN tests on four faces of Fe and Ni, work functions were 0.25 to 1.0 eV too low, and Fe's mean surface energy matched measurement; other magnets' are untested."}, "notes": ["The slab was started in the crystal's magnetic order, and no other was tried at the face.", "Its f electrons can settle in other orbitals than the crystal's, which isn't checked directly. In our tests that moved a metal's surface energy by about 0.1 J/m², and made an oxide's far too high.", "The surface stress is rough: in our test on one face of a metal, it went from 0.8 to 1.9 N/m with the mesh and the thickness.", "The moments are sizes, for each element's outermost atoms, however deep those lie. Each is within a sphere whose radius is about 0.4 of its atom's shortest bond, so a change in that bond at the face changes the value by that alone.", "The cut breaks 13.5 U–S (2.91 Å) bonds per nm², for the two new faces together.", "The slab is bare and stoichiometric. A learned potential (PET-OMat) chose its cut and starting positions, from which r²SCAN relaxed it. A reconstruction may have been missed, and no other thickness was tried.", "The values leave out spin–orbit coupling.", "The remaining notes are on the crystal's structure and ground state.", "A partly filled 5f shell has several states in r²SCAN, and a calculation can end in one that is up to 0.1 eV per atom above the lowest, with another gap and another ranking of the magnetic orders. In our tests, r²SCAN's volumes for metals with moments on uranium ran from 4% too small to 7% too large.", "DFT can miss strong correlation in the 5f bands of uranium, so the real states at the Fermi level may be quite different.", "r²SCAN can give a metal moments that are too large, or that the real one lacks, and can choose the wrong order."], "caution": "The crystal's structure or ground state is in some doubt; see the notes after the results.", "structure": {"origin_choice": 2, "cell": {"a": 3.852, "c": 8.551}, "sites": [["U", "2c", 0.25, 0.25, 0.2881], ["Ge", "2a", 0.75, 0.25, 0], ["S", "2c", 0.25, 0.25, 0.6288]], "relaxed_in": "r²SCAN", "starting_structure": "a calculated one from the Materials Project", "slab": {"atoms": 12, "thickness_A": 17.1, "surface_cell": {"a": 3.85, "b": 3.85, "gamma": 90.0}}}, "values": {"surface_energy_J_per_m2": 0.55, "work_function_eV": 4.19, "tensile_surface_stress_averaged_over_directions_N_per_m": 2.1, "outer_atoms_move_out_from_slab_middle_A": {"S": 0.04}, "moment_within_spheres_of_topmost_atoms_μB": {"U": 2.23}, "their_moment_within_spheres_in_the_crystal_μB": {"U": 2.21}}, "ground_state": {"method": "r²SCAN", "program": "dft", "energy_above_hull_meV_per_atom": 0, "magnetic_order": "antiferromagnetic"}, "notes_on_the_results": {"notes": ["The remaining notes are on the crystal's structure and ground state.", "The ground state's moments on uranium are the spins alone, without the orbital moments that spin–orbit coupling brings. The real moments on uranium, and their order, may be quite different, and in many such metals they vanish."]}, "run_times": {"this_property": ["The learned potential PET-OMat, first guess at the structure, which DFT may not use (12 atoms): 10 s on 4 vCPUs (AMD EPYC).", "The learned potential PET-OMat, screening and relaxations of candidate slabs, 3 runs (at most 96 atoms): from 50 s (1 face) to 2.3 min (13 faces) on 16 vCPUs (AMD EPYC), summing to 4.1 min.", "r²SCAN relaxation in a fixed cell, 3 runs (spin-polarised, cell with vacuum): from 2.3 min (12 atoms, 100 k-points, 5 steps) to 43 min (36 atoms, 20 k-points, 9 steps) on 16 vCPUs, summing to 85 min.", "r²SCAN relaxation in a fixed cell (36 atoms, 30 k-points, spin-polarised, cell with vacuum, 5 steps): 54 min on 32 vCPUs (AMD EPYC).", "r²SCAN single point, 5 runs (spin-polarised): from 53 s (12 atoms, 900 k-points) to 18 min (36 atoms, 45 k-points, cell with vacuum) on 16 vCPUs, summing to 25 min.", "r²SCAN single point, 2 runs (36 atoms, 60 k-points, spin-polarised, cell with vacuum): 74 to 77 min each on 32 vCPUs (Intel Xeon).", "r²SCAN relaxation in a fixed cell, with its SCF unconverged (36 atoms, 30 k-points, spin-polarised, cell with vacuum): 7.0 min on 16 vCPUs (AMD EPYC).", "r²SCAN single point, with its SCF unconverged, 2 runs (36 atoms, 60 k-points, spin-polarised, cell with vacuum): 24 to 35 min each on 16 vCPUs (AMD EPYC).", "Together these used 158 vCPU-hours.", "These runs were for 4 cuts of its faces together."]}}